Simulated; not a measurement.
{"material": "amorphous Ge₃₅Se₆₅", "family": "selector and phase-change alloys", "design": {"base": "Se", "second": "Ge", "second_percent": 35, "third": null, "third_percent": 0, "fourth": null, "fourth_percent": 0}, "nominal_atomic_percent": {"Ge": 35.0, "Se": 65.0}, "method": "One cell of this glass, which learned potentials quenched from the melt and DFT then relaxed. One cell's values scatter about the glass's. The melts were cooled under a load, which was chosen to bring six trial glasses near their measured densities. So fast a quench leaves more disorder than a real glass has, and the composition may really crystallise or unmix. VASP then calculated the cells in r²SCAN+rVV10 at one k-point, without spin. A cell counts as relaxed if no force is over 0.15 eV/Å. A learned potential proposes how the ions follow a strain or a field, and directions in which it slides are pinned. That can leave one cell's modulus a fifth too high. The moduli are Voigt's averages, an upper bound. Neighbours are counted within 0.4 Å of the sum of their covalent radii but not across four-membered rings, and their means are over the atoms. The mean bond length averages each kind of bond's median. The formation energy is from the elements' crystals and molecules, whose runs had their own cutoff and k-meshes, with no correction. The electrons' responses are plain r²SCAN's. The spectrum is of independent electrons on a finer mesh, with the empty bands raised by HSE06's shift. Tauc's line is fitted where α is 100,000 to 400,000 per cm. The index is at 1550 nm, from that spectrum alone. The index leaves out the defects' absorption, below the Tauc gap or under 0.25 eV in r²SCAN. A nearly gapless cell's index can be a fifth from the others'.", "check_against_measurements": {"summary": "Against measurements on chalcogenide films and glasses, this method's mean error, and its root-mean-square error in a change, were: density 3% low and 4% (32 cases, and 1 with no value); Young's modulus 14% low and 20% (32 cases); index 7% high and 11% (18 cases); dielectric constant κ 4% high and 24% (8 cases, and 2 with no value); Tauc gap 22% low and 29% (27 cases). Over amorphous materials of all sorts, they were 1% high and 2% for 50 bond lengths, and 1% high and 13% for 53 coordination numbers. Between like materials the Tauc gap did no better than predicting no change. There were too few cases to judge dielectric constant κ. No formation energy or thermal conductivity was compared.", "properties": {"density": {"bar": "met", "least_change_taken_as_resolved": "10%"}, "Young's modulus": {"bar": "missed, with an error in a change of 20%, against a bar of 13% and 44% for predicting no change", "least_change_taken_as_resolved": "22%"}, "refractive index": {"bar": "missed, with an error in a change of 11%, against a bar of 3.5% and 22% for predicting no change", "least_change_taken_as_resolved": "13%"}, "mean bond length": {"bar": "missed, with an error in a change of 2.7% among films, against a bar of 2% and 22% for predicting no change", "least_change_taken_as_resolved": "4%"}, "mean coordination number": {"bar": "missed, with an error in a change of 13% (15% among films), against a bar of 10% and 69% for predicting no change", "least_change_taken_as_resolved": "17%"}}, "failed": {"Tauc gap, between like materials": "an error in a change of 29%, against a bar of 9% and 24% for predicting no change"}}, "atoms_in_the_cell": {"Ge": 35, "Se": 65}, "density_g_per_cm3": 4.167, "youngs_modulus_gpa": 12.65, "mean_coordination": 2.7, "mean_bond_length_angstrom": 2.386, "formation_energy_ev_per_atom": -0.197, "static_dielectric_constant": 8.739, "refractive_index": 2.493, "tauc_gap_ev": 1.343, "bulk_modulus_gpa": 10.504, "shear_modulus_gpa": 4.868, "electronic_dielectric_constant": 6.025, "hse06_gap_between_levels_at_gamma_ev": 1.518, "failures": [], "structure_from_the_learned_potential": {"cubic_cell_side_angstrom": 14.368, "positions_angstrom": {"Ge": [[7.412, 12.555, 14.35], [10.889, 8.409, 6.49], [6.106, 2.686, 5.588], [12.246, 5.129, 14.155], [12.349, 11.511, 5.881], [0.512, 5.095, 4.774], [0.404, 13.987, 6.064], [11.202, 10.053, 3.516], [2.074, 13.991, 2.875], [6.655, 6.308, 12.448], [6.794, 11.01, 2.58], [2.1, 11.733, 8.484], [3.055, 7.356, 3.357], [8.618, 0.299, 12.071], [1.671, 2.393, 11.406], [8.63, 2.584, 7.59], [10.979, 2.267, 1.389], [5.312, 9.9, 5.136], [12.983, 5.204, 7.25], [5.323, 8.757, 8.682], [3.926, 5.054, 11.982], [1.893, 12.888, 0.011], [8.665, 9.751, 6.736], [8.148, 11.691, 10.639], [4.59, 6.222, 1.003], [12.322, 7.033, 11.49], [0.849, 9.449, 10.341], [2.991, 13.94, 11.096], [8.568, 2.959, 3.096], [14.131, 10.159, 13.525], [11.233, 2.587, 9.215], [11.698, 8.698, 0.412], [12.335, 1.942, 12.568], [2.559, 2.21, 5.375], [8.199, 8.559, 10.07]], "Se": [[13.147, 3.954, 9.3], [8.278, 12.831, 2.19], [10.3, 1.366, 3.48], [3.218, 4.652, 14.22], [6.522, 0.128, 13.493], [11.022, 6.413, 7.798], [1.174, 1.563, 7.167], [9.012, 3.345, 9.796], [13.31, 11.097, 3.753], [10.056, 11.532, 5.067], [7.262, 9.047, 3.971], [0.722, 6.861, 3.217], [3.821, 1.567, 12.058], [12.727, 9.721, 7.338], [0.163, 2.632, 13.233], [0.887, 5.922, 6.987], [6.324, 2.238, 3.288], [3.728, 0.365, 4.465], [7.614, 7.514, 8.089], [2.26, 0.726, 0.809], [1.695, 11.992, 6.161], [12.682, 13.543, 7.043], [4.615, 5.583, 3.273], [8.958, 4.983, 4.35], [2.549, 9.409, 8.684], [13.993, 6.25, 13.122], [10.597, 6.641, 0.638], [12.687, 4.271, 5.095], [11.266, 7.792, 4.182], [3.358, 12.205, 12.654], [10.232, 10.282, 1.368], [8.993, 3.461, 0.842], [7.69, 4.5, 6.253], [10.779, 1.948, 6.963], [3.571, 8.382, 1.278], [5.635, 10.766, 7.283], [14.024, 12.515, 13.609], [11.505, 0.497, 14.29], [1.62, 9.094, 12.554], [0.851, 0.364, 10.438], [5.119, 11.912, 3.95], [8.816, 7.138, 11.83], [2.293, 11.746, 2.051], [13.886, 9.1, 1.249], [7.639, 13.77, 9.845], [2.224, 4.522, 10.412], [10.953, 3.871, 12.539], [14.311, 0.072, 3.792], [12.842, 3.722, 1.621], [6.989, 0.982, 7.0], [4.588, 7.361, 11.816], [6.16, 10.558, 0.331], [9.758, 10.292, 9.464], [3.984, 13.066, 9.127], [1.673, 3.406, 3.589], [0.173, 11.725, 9.905], [6.869, 6.378, 0.433], [6.116, 4.148, 11.617], [13.837, 7.698, 9.68], [4.151, 3.616, 6.485], [12.018, 9.507, 12.503], [11.852, 0.728, 10.57], [9.254, 12.095, 12.773], [6.363, 10.004, 10.833], [3.369, 8.569, 5.374]]}}, "structure_relaxed_by_dft": {"cubic_cell_side_angstrom": 14.516, "positions_angstrom": {"Ge": [[7.736, 12.721, 14.307], [10.978, 8.625, 6.728], [6.216, 2.56, 5.897], [12.414, 5.299, 14.403], [12.423, 11.69, 5.979], [0.445, 5.158, 4.838], [0.453, 14.067, 6.184], [11.216, 10.205, 3.651], [2.009, 14.094, 2.876], [6.624, 6.351, 12.464], [6.809, 11.139, 2.355], [2.207, 11.8, 8.569], [2.924, 7.361, 3.16], [9.052, 0.458, 12.154], [1.707, 2.349, 11.503], [8.728, 2.631, 7.984], [11.256, 2.372, 1.529], [5.259, 9.938, 4.868], [13.107, 5.368, 7.368], [5.254, 8.345, 8.316], [3.976, 4.938, 12.055], [1.813, 13.028, 14.483], [8.772, 9.879, 7.195], [7.977, 12.17, 10.91], [4.564, 6.165, 0.876], [12.429, 7.183, 11.711], [0.881, 9.56, 10.43], [3.004, 14.019, 11.218], [8.827, 2.872, 3.361], [14.241, 10.273, 13.634], [11.444, 2.719, 9.421], [11.808, 8.878, 0.492], [12.578, 2.105, 12.815], [2.597, 2.153, 5.389], [7.973, 8.731, 10.101]], "Se": [[13.39, 4.022, 9.36], [8.284, 13.003, 2.113], [10.659, 1.359, 3.596], [3.317, 4.447, 14.304], [6.714, 14.473, 13.189], [11.161, 6.567, 7.982], [1.319, 1.475, 7.26], [9.291, 3.588, 10.069], [13.369, 11.21, 3.846], [10.125, 11.707, 5.198], [7.138, 9.103, 3.605], [0.593, 6.777, 3.112], [3.806, 1.486, 12.244], [12.854, 9.942, 7.476], [0.26, 2.862, 13.326], [0.857, 6.084, 7.007], [6.62, 2.052, 3.621], [3.739, 0.332, 4.372], [7.82, 7.513, 8.09], [1.968, 0.724, 0.818], [1.76, 12.077, 6.243], [12.85, 13.728, 7.139], [4.533, 5.607, 3.172], [9.101, 4.867, 4.7], [2.607, 9.462, 8.789], [14.142, 6.433, 13.346], [10.743, 6.796, 0.722], [12.766, 4.368, 5.243], [11.176, 7.963, 4.389], [3.371, 12.34, 12.837], [10.326, 10.443, 1.454], [9.19, 3.498, 1.103], [7.722, 4.44, 6.525], [10.847, 2.005, 7.224], [3.429, 8.273, 1.026], [5.526, 10.53, 7.112], [14.112, 12.629, 13.671], [11.851, 0.63, 0.055], [1.586, 9.196, 12.672], [0.842, 0.306, 10.609], [5.172, 12.038, 3.792], [8.689, 7.375, 11.907], [2.242, 11.869, 2.0], [14.016, 9.304, 1.269], [8.849, 14.14, 9.773], [2.325, 4.403, 10.428], [11.098, 3.978, 12.863], [14.454, 0.005, 3.919], [13.082, 3.902, 1.708], [6.995, 1.063, 7.626], [4.507, 7.249, 11.767], [6.441, 10.714, 0.053], [9.629, 10.386, 9.694], [4.053, 13.163, 9.256], [1.613, 3.43, 3.697], [0.256, 11.84, 9.951], [6.825, 6.452, 0.317], [6.215, 4.116, 11.731], [13.873, 7.896, 9.849], [4.181, 3.6, 6.452], [12.09, 9.635, 12.687], [12.104, 0.887, 10.82], [9.679, 12.512, 12.914], [5.873, 9.724, 10.358], [3.175, 8.764, 5.029]]}}, "run_times": ["melt and quench on a learned NEP in LAMMPS, and an anneal on PET-MAD-S 1.6, 6 runs (100 atoms): 713 to 1,383 s each on 4 vCPUs (AMD EPYC, Intel Xeon).", "r²SCAN+rVV10 relaxation in VASP, 6 runs (100 atoms): 389 to 2,825 s each on 16 vCPUs (AMD EPYC, Intel Xeon).", "r²SCAN response to a field in VASP, 4 runs (100 atoms): 1,396 to 2,297 s each on 16 vCPUs (AMD EPYC).", "r²SCAN+rVV10 force constants in VASP, 4 runs (100 atoms): 418 to 488 s each on 16 vCPUs (AMD EPYC, Intel Xeon).", "r²SCAN+rVV10 elastic constants in VASP, 6 runs (100 atoms): 781 to 1,011 s each on 16 vCPUs (AMD EPYC, Intel Xeon).", "HSE06 levels in VASP, 4 runs (100 atoms): 139 to 210 s each on 16 vCPUs (AMD EPYC, Intel Xeon).", "r²SCAN optical spectrum in VASP, 4 runs (100 atoms): 366 to 671 s each on 16 vCPUs (AMD EPYC, Intel Xeon)."]}